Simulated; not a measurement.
{"formula": "Ca6GeO8", "space_group": "Fm-3m", "property": "Seebeck coefficient against doping and temperature", "of": {"carriers": "electrons"}, "method": {"name": "Boltzmann equation at a constant relaxation time, on HSE06's bands with spin–orbit coupling, as our own script fitted them to its levels and r²SCAN's", "program": "The DFT code and BoltzTraP2 26.3.1", "known_error": "In our only tests with gaps over 1 eV in r²SCAN, on three oxides and TiCoSb, whose gaps reach 2.2 eV, it fell short of all 14 measured coefficients, typically by a third."}, "notes": ["BoltzTraP2 interpolated the bands from 63 k-points that symmetry leaves distinct, and misses further points near the edges by about 2 meV.", "Each mass is that of one parabolic band with as many electrons and the same conductivity or Seebeck coefficient.", "While one sign of carrier conducts, the coefficient depends on how the relaxation time changes with energy, and not on its length. The second set of values has scattering in proportion to the density of states, which in doped crystals missed measurements by more, nearly always falling short, and sometimes had the wrong sign.", "The highest power factor is sought among the dopings of 10¹⁷ to 10²¹ per cm³ that give the coefficient the carriers' own sign, and leave the Fermi level within 0.5 eV of the gap.", "Doping only moves the Fermi level in the static crystal's bands, which is crude at 10²¹ per cm³. Phonon drag and polarons are left out, and whether the crystal can be so doped or so heated isn't calculated.", "The remaining notes are on the crystal's structure and ground state.", "The gap in r²SCAN is typically 20 to 30% too narrow, by our tests."], "caution": "Some of these results are doubtful; see the notes after them.", "values": {"net_doping_per_cm3": [1e+18, 1e+19, 1e+20, 1e+21], "seebeck_coefficient_microvolt_per_K": {"300 K": [-382, -193, -59, null], "600 K": [-472, -277, -109, null], "900 K": [-526, -329, -149, null]}, "seebeck_coefficient_with_scattering_by_density_of_states_microvolt_per_K": {"300 K": [-332, -151, -37, null], "600 K": [-423, -231, -75, null], "900 K": [-476, -281, -108, null]}, "conductivity_over_relaxation_time_1e18_per_ohm_m_s": {"300 K": [0.066, 0.66, 6.3, null], "600 K": [0.064, 0.64, 6.2, null], "900 K": [0.063, 0.63, 6.1, null]}, "fermi_level_above_the_conduction_band_bottom_eV": {"300 K": [-0.05, 0.02, 0.18, null], "600 K": [-0.15, -0.03, 0.17, null], "900 K": [-0.28, -0.09, 0.15, null]}, "conductivity_mass_in_electron_masses": {"300 K": [0.43, 0.43, 0.45, null], "600 K": [0.44, 0.44, 0.46, null], "900 K": [0.45, 0.45, 0.46, null]}, "seebeck_mass_in_electron_masses": {"300 K": [0.42, 0.42, 0.43, null], "600 K": [0.42, 0.42, 0.43, null], "900 K": [0.43, 0.43, 0.43, null]}, "highest_power_factor_over_relaxation_time_1e10_W_per_m_K2_s": {"300 K": 2.7, "600 K": 7.5, "900 K": 14}, "doping_at_that_power_factor_per_cm3": {"300 K": 3e+19, "600 K": 7e+19, "900 K": 1e+20}, "seebeck_coefficient_at_that_power_factor_microvolt_per_K": {"300 K": -129, "600 K": -133, "900 K": -134}, "gap_of_these_bands_eV": 4.36}, "structure": {"cell": {"a": 9.4}, "sites": [["Ca", "24d", 0, 0.25, 0.25], ["Ge", "4a", 0, 0, 0], ["O", "8c", 0.25, 0.25, 0.25], ["O", "24e", 0.2092, 0, 0]], "relaxed_in": "r²SCAN", "starting_structure": "a calculated one from the Alexandria database"}, "ground_state": {"method": "r²SCAN", "program": "dft", "energy_above_hull_meV_per_atom": 71, "magnetic_order": "none"}, "notes_on_the_results": {"notes": ["The bands are r²SCAN's, corrected by a fit to HSE06's own levels at 35 k-points. Near the edges the fit misses a point that is left out of it by about 5 meV, on average.", "The bands have a gap of 4.36 eV, against a gap of 3.23 eV in r²SCAN with spin–orbit coupling.", "Within 0.3 eV of their bottom, the conduction bands have minima at Γ (one valley). Near the valence band's top the fit misses one of HSE06's own levels by 37 meV.", "A null Seebeck coefficient at one doping is where the Fermi level would lie over 0.5 eV beyond the gap, which wasn't calculated."]}, "run_times": {"this_property": ["r²SCAN+SOC single point with band energies, 3 runs (15 atoms, 4×4×4 k-mesh): from 11 s (bands at 10 k-points) to 28 s (bands at 73 k-points) on 16 vCPUs (AMD EPYC), summing to 52 s.", "r²SCAN+SOC single point with band energies (15 atoms, 4×4×4 k-mesh, bands at 3 k-points): 22 s on 4 vCPUs (AMD EPYC).", "Gaussian-process model of a hybrid's correction to the bands, 3 runs: 1 to 2 s each on 4 vCPUs (AMD EPYC), summing to 5 s.", "HSE06+SOC single point with band energies, 2 runs (15 atoms, 16 k-points, light settings): 60 s (bands at 14 k-points) and 79 s (bands at 18 k-points) on 16 vCPUs (AMD EPYC).", "BoltzTraP2, band interpolation and Boltzmann transport (15 atoms, 15 bands, 63 irreducible k-points): 7 s on 4 vCPUs (Intel Xeon).", "BoltzTraP2, band interpolation and search for valleys (15 atoms, 15 bands, 63 irreducible k-points): 2 s on 4 vCPUs (Intel Xeon).", "Together these used 53 vCPU-minutes."]}}